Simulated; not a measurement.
{"formula": "MgZnTe2", "space_group": "Pmn2_1", "property": "Bader charges", "method": {"name": "r²SCAN+rVV10, with Bader's analysis of the density", "program": "our DFT code", "known_error": "In our tests on over 100 crystals, our DFT code's and VASP's mean charges of an element differed by 0.01 e in the median, and by about 0.3 e at most, in perchlorates, where our DFT code's match a calculation with all the electrons."}, "notes": ["Sites are numbered by element in the order of the structure's list, and are given only where an element's atoms differ by 0.05 e or more.", "A Bader charge is not an oxidation state: in a salt it's usually smaller, and in an alloy it also counts how the atoms share the space.", "Our own script averages the atoms' charges, and gives any maximum of the density on a bond between two like atoms of a non-metal or metalloid to those atoms.", "The values leave out spin–orbit coupling.", "The remaining notes are on the crystal's structure and ground state.", "The gap in r²SCAN+rVV10 is typically 20 to 30% too narrow, by our tests.", "With spin–orbit coupling a gap in r²SCAN+rVV10 is usually too narrow, so it needn't be nearer the real one than the gap without."], "caution": "The crystal's structure or ground state is in some doubt; see the notes after the results.", "values": {"mean_charges_e": {"Mg": 1.6, "Zn": 0.62, "Te": -1.11}, "charges_of_unlike_sites_e": {"Te1": -1.37, "Te2": -0.86}, "mean_basin_volumes_Å3": {"Mg": 7.5, "Zn": 17.2, "Te": 49.1}}, "structure": {"cell": {"a": 4.396, "b": 7.728, "c": 7.226}, "sites": [["Mg", "2a", 0, 0.086, 0], ["Zn", "2a", 0, 0.4233, 0.4981], ["Te", "2a", 0, 0.0997, 0.617], ["Te", "2a", 0, 0.4262, 0.1305]], "relaxed_in": "r²SCAN+rVV10", "starting_structure": "a calculated one from the Alexandria database"}, "ground_state": {"method": "r²SCAN+rVV10", "program": "our DFT code", "energy_above_hull_meV_per_atom": 21, "magnetic_order": "none"}, "notes_on_the_results": {"notes": ["The remaining notes are on the crystal's structure and ground state.", "Another structure of this formula, one from Alexandria in space group I-42d, lies 5 meV per atom below the crystal."]}, "run_times": {"this_property": ["Our DFT code, r²SCAN+rVV10 single point with Bader charges (8 atoms, 160 k-points): 30 s on 4 vCPUs (AMD EPYC)."]}}